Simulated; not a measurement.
{"formula": "MgCdTe2", "space_group": "Cm", "property": "Seebeck coefficient against doping and temperature", "of": {"carriers": "holes"}, "method": {"name": "Boltzmann equation at a constant relaxation time, on HSE06's bands with spin–orbit coupling, as our own script fitted them to its levels and r²SCAN's", "program": "The DFT code and BoltzTraP2 26.3.1"}, "notes": ["BoltzTraP2 interpolated the bands from 277 k-points that symmetry leaves distinct, and misses further points near the edges by about 1 meV.", "Each mass is that of one parabolic band with as many holes and the same conductivity or Seebeck coefficient.", "The values without an axis are for grains of all orientations side by side. In so low a symmetry the axes are the conductivity's principal ones, which are found anew at each doping and temperature.", "While one sign of carrier conducts, the coefficient depends on how the relaxation time changes with energy, and not on its length. The second set of values has scattering in proportion to the density of states, which in doped crystals missed measurements by more, nearly always falling short, and sometimes had the wrong sign.", "The highest power factor is sought among the dopings of 10¹⁷ to 10²¹ per cm³ that give the coefficient the carriers' own sign, and leave the Fermi level within 0.5 eV of the gap.", "Doping only moves the Fermi level in the static crystal's bands, which is crude at 10²¹ per cm³. Phonon drag and polarons are left out, and whether the crystal can be so doped or so heated isn't calculated.", "The remaining notes are on the crystal's structure and ground state.", "The gap in r²SCAN+rVV10 is typically 20 to 30% too narrow, by our tests.", "With spin–orbit coupling a gap in r²SCAN+rVV10 is usually too narrow, so it needn't be nearer the real one than the gap without."], "caution": "Some of these results are doubtful; see the notes after them.", "structure": {"cell": {"a": 15.197, "b": 4.586, "c": 7.92, "beta": 100.07}, "sites": [["Mg", "2a", 0, 0, 0], ["Mg", "2a", 0.2507, 0, 0.7508], ["Cd", "2a", 0.5011, 0, 0.5003], ["Cd", "2a", 0.7504, 0, 0.2471], ["Te", "2a", 0.065, 0, 0.6922], ["Te", "2a", 0.3123, 0, 0.4398], ["Te", "2a", 0.5613, 0, 0.1826], ["Te", "2a", 0.814, 0, 0.9322]], "relaxed_in": "r²SCAN+rVV10", "starting_structure": "a calculated one from the Alexandria database"}, "values": {"net_doping_per_cm3": [1e+18, 1e+19, 1e+20, 1e+21], "seebeck_coefficient_microvolt_per_K": {"300 K": [502, 307, 134, 36], "600 K": [599, 402, 213, 70], "900 K": [656, 458, 264, 101]}, "seebeck_coefficient_with_scattering_by_density_of_states_microvolt_per_K": {"300 K": [422, 236, 90, 10], "600 K": [533, 337, 156, 26], "900 K": [590, 392, 202, 48]}, "seebeck_coefficient_by_axis_microvolt_per_K": {"best conducting": {"300 K": [491, 298, 132, 40], "600 K": [597, 400, 214, 78], "900 K": [659, 462, 269, 111]}, "second": {"300 K": [503, 308, 133, 36], "600 K": [597, 399, 209, 72], "900 K": [659, 461, 267, 103]}, "third": {"300 K": [514, 317, 138, 31], "600 K": [605, 407, 216, 56], "900 K": [648, 450, 255, 84]}}, "conductivity_over_relaxation_time_1e18_per_ohm_m_s": {"300 K": [0.04, 0.4, 3.9, 32], "600 K": [0.038, 0.38, 3.7, 30], "900 K": [0.035, 0.35, 3.4, 28]}, "conductivity_over_relaxation_time_by_axis_1e18_per_ohm_m_s": {"best conducting": {"300 K": [0.047, 0.46, 4.2, 36], "600 K": [0.042, 0.42, 4.0, 35], "900 K": [0.039, 0.39, 3.8, 33]}, "second": {"300 K": [0.039, 0.38, 3.8, 31], "600 K": [0.036, 0.36, 3.5, 29], "900 K": [0.033, 0.33, 3.3, 28]}, "third": {"300 K": [0.035, 0.35, 3.6, 30], "600 K": [0.035, 0.35, 3.5, 27], "900 K": [0.033, 0.32, 3.2, 24]}}, "fermi_level_below_the_valence_band_top_eV": {"300 K": [-0.08, -0.01, 0.07, 0.29], "600 K": [-0.22, -0.1, 0.04, 0.28], "900 K": [-0.39, -0.21, -0.02, 0.26]}, "conductivity_mass_in_electron_masses": {"300 K": [0.7, 0.71, 0.73, 0.88], "600 K": [0.75, 0.75, 0.77, 0.93], "900 K": [0.81, 0.81, 0.83, 0.99]}, "seebeck_mass_in_electron_masses": {"300 K": [1.1, 1.1, 1.1, 1.2], "600 K": [1.1, 1.1, 1.2, 1.2], "900 K": [1.2, 1.2, 1.2, 1.2]}, "highest_power_factor_over_relaxation_time_1e10_W_per_m_K2_s": {"300 K": 7.0, "600 K": 19, "900 K": 32}, "doping_at_that_power_factor_per_cm3": {"300 K": 1e+20, "600 K": 3e+20, "900 K": 5e+20}, "seebeck_coefficient_at_that_power_factor_microvolt_per_K": {"300 K": 129, "600 K": 137, "900 K": 148}, "gap_of_these_bands_eV": 2.12}, "ground_state": {"method": "r²SCAN+rVV10", "program": "dft", "energy_above_hull_meV_per_atom": 2, "magnetic_order": "none"}, "notes_on_the_results": {"notes": ["The bands are r²SCAN's, corrected by a fit to HSE06's own levels at 37 k-points. Near the edges the fit misses a point that is left out of it by about 1 meV, on average.", "The bands have a gap of 2.12 eV, against a gap of 1.85 eV in r²SCAN with spin–orbit coupling.", "Within 0.3 eV of their top, the valence bands have maxima at Γ (one valley) and at Γ (one valley, 0.02 eV lower)."], "on_the_method": {"known_error": "In our only tests with gaps over 1 eV in r²SCAN, on three oxides and TiCoSb, whose gaps reach 2.2 eV, it fell short of all 14 measured coefficients, typically by a third."}}, "run_times": {"this_property": ["r²SCAN single point, 2 runs (8 atoms): 9 s (36 k-points) and 25 s (128 k-points) on 4 vCPUs.", "r²SCAN single point with band energies (8 atoms, 36 k-points, bands at 100 k-points): 13 s on 16 vCPUs (AMD EPYC).", "r²SCAN single point with band energies, 3 runs (8 atoms, 36 k-points): from 8 s (bands at 10 k-points) to 10 s (bands at 15 k-points) on 4 vCPUs (AMD EPYC), summing to 27 s.", "r²SCAN+SOC single point with band energies, 7 runs (8 atoms, 36 k-points): from 15 s (bands at 7 k-points) to 61 s (bands at 100 k-points) on 16 vCPUs (AMD EPYC), summing to 3.8 min.", "Gaussian-process model of a hybrid's correction to the bands, 3 runs: 2 to 3 s each on 4 vCPUs, summing to 8 s.", "HSE06+SOC single point with band energies, 2 runs (8 atoms, 16 k-points, light settings): 4.4 min (bands at 12 k-points) and 5.7 min (bands at 18 k-points) on 16 vCPUs (AMD EPYC).", "BoltzTraP2, band interpolation and Boltzmann transport (8 atoms, 16 bands, 277 irreducible k-points): 21 s on 4 vCPUs (Intel Xeon).", "BoltzTraP2, band interpolation and search for valleys (8 atoms, 16 bands, 277 irreducible k-points): 13 s on 4 vCPUs (Intel Xeon).", "Together these used 3.9 vCPU-hours."]}}